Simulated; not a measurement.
{"material": "MgAg2Cd", "structure_type": "space group Fm-3m", "space_group": "Fm-3m (225)", "method": "Plane-wave PAW DFT, on a perfect, fully ordered crystal. r²SCAN, PBEsol and RPBE each relaxed it at 0 K within its space group, and searched its primitive cell for a lower electronic or magnetic state. Each keeps its own lattice. The main method is r²SCAN, whose lattice and moments any further method takes, with no such search. Spin–orbit coupling is left out unless it's named. Each film or square line is a flawless single crystal at 295 K, with the bulk's bands, and with walls that are assumed to scatter every electron diffusely. Grain boundaries, liners, surface states and confinement are left out, so the narrowest widths only show that model's limit. It's solved in the relaxation-time approximation, in which each state takes the transport time of the nearest patch of the Fermi surface in the bulk's full Boltzmann solution for scattering by phonons. A mean is over 192 evenly spread orientations, as for long grains in series.", "lab_check": "This model passed its lab check on elemental metals' films. With diffuse faces the main method differed from 16 measured rises in resistivity of thin single-crystal films, of 6 elemental metals and nearly all from one laboratory, by 39% on average (12 too low), where our limit for passing is 50%, and gave about half of the one magnet's. It differed from 12 less certain values by a factor of 1.5 on average. An earlier study of this model missed a stricter limit on more films. Lines are unchecked. No compound has a firm check.", "conventional_cell_by_method": {"r²SCAN": {"a_A": 6.6408}, "PBEsol": {"a_A": 6.5833}, "RPBE": {"a_A": 6.8101}}, "primitive_cell_in_r²SCAN": {"vectors_A": [[0.0, 3.3204, 3.3204], [3.3204, 0.0, 3.3204], [3.3204, 3.3204, 0.0]], "fractional_sites": [["Mg", 0.0, 0.0, 0.0], ["Ag", 0.25, 0.25, 0.25], ["Ag", 0.75, 0.75, 0.75], ["Cd", 0.5, 0.5, 0.5]]}, "largest_difference_from_a_fuller_solution_on_the_Cartesian_axes_at_5_to_20_nm_percent": {"r²SCAN": 0.4, "PBEsol": 0.7, "RPBE": 0.3, "r²SCAN with spin–orbit coupling": 0.3}, "widths_nm": [2, 3, 4, 5, 7, 10, 15, 20, 30, 50], "mean_resistivity_uohm_cm": {"r²SCAN": {"bulk": 4.39, "film": [22.7, 17.3, 14.5, 12.7, 10.5, 8.81, 7.38, 6.64, 5.87, 5.24], "line": [49.1, 34.4, 27.0, 22.6, 17.4, 13.5, 10.4, 8.88, 7.32, 6.08]}, "PBEsol": {"bulk": 4.43, "film": [22.4, 17.2, 14.4, 12.6, 10.5, 8.77, 7.36, 6.63, 5.87, 5.26], "line": [48.3, 33.9, 26.7, 22.3, 17.2, 13.4, 10.4, 8.83, 7.3, 6.08]}, "RPBE": {"bulk": 5.3, "film": [24.7, 19.0, 16.0, 14.0, 11.7, 9.91, 8.4, 7.62, 6.81, 6.17], "line": [51.8, 36.5, 28.8, 24.2, 18.8, 14.7, 11.5, 9.91, 8.3, 7.03]}, "r²SCAN with spin–orbit coupling": {"bulk": 4.49, "film": [22.9, 17.5, 14.6, 12.8, 10.7, 8.93, 7.49, 6.74, 5.97, 5.34], "line": [49.4, 34.7, 27.3, 22.8, 17.6, 13.6, 10.6, 8.99, 7.42, 6.18]}}, "least_and_most_of_the_orientations_tried_in_r²SCAN_uohm_cm": {"film": {"5 nm": [9.97, 14.3], "10 nm": [7.64, 9.57], "20 nm": [6.2, 6.97]}, "line": {"5 nm": [18.1, 25.3], "10 nm": [11.7, 14.7], "20 nm": [8.15, 9.37]}}, "by_top_face_in_r²SCAN_uohm_cm": {"(001), with the current along [110]": {"film": {"5 nm": 13.3, "10 nm": 9.18, "20 nm": 6.86}, "line": {"5 nm": 25.1, "10 nm": 14.6, "20 nm": 9.27}}, "(001), with the current at right angles to [110]": {"film": {"5 nm": 13.3, "10 nm": 9.18, "20 nm": 6.86}, "line": {"5 nm": 25.1, "10 nm": 14.6, "20 nm": 9.27}}, "(110), with the current along [1-10]": {"film": {"5 nm": 10.8, "10 nm": 8.01, "20 nm": 6.3}, "line": {"5 nm": 25.1, "10 nm": 14.6, "20 nm": 9.27}}, "(110), with the current at right angles to [1-10]": {"film": {"5 nm": 9.97, "10 nm": 7.64, "20 nm": 6.2}, "line": {"5 nm": 20.9, "10 nm": 12.8, "20 nm": 8.59}}, "(111), with the current along [10-1]": {"film": {"5 nm": 14.3, "10 nm": 9.54, "20 nm": 6.91}, "line": {"5 nm": 25.3, "10 nm": 14.7, "20 nm": 9.37}}, "(111), with the current at right angles to [10-1]": {"film": {"5 nm": 14.3, "10 nm": 9.54, "20 nm": 6.91}, "line": {"5 nm": 21.2, "10 nm": 13.0, "20 nm": 8.68}}}, "mean_resistivity_of_a_10_nm_line": {"range_across_methods_as_percent_of_their_mean": 9.8, "over_copper's_in_the_same_functional": {"r²SCAN": 1.66, "PBEsol": 1.67, "RPBE": 1.7, "r²SCAN with spin–orbit coupling": 1.68}}, "mean_resistivity_of_a_5_nm_line": {"range_across_methods_as_percent_of_their_mean": 8.3, "over_copper's_in_the_same_functional": {"r²SCAN": 1.56, "PBEsol": 1.55, "RPBE": 1.57, "r²SCAN with spin–orbit coupling": 1.57}}, "run_times": ["r²SCAN relaxation of the crystal, with a search for lower electronic states, in the DFT code (4 atoms): 33 s on 32 vCPUs (Intel Xeon).", "PBEsol relaxation of the crystal, with a search for lower electronic states, in the DFT code (4 atoms): 33 s on 32 vCPUs (AMD EPYC).", "RPBE relaxation of the crystal, with a search for lower electronic states, in the DFT code (4 atoms): 34 s on 32 vCPUs (AMD EPYC).", "r²SCAN phonons and phonon-limited resistivity, in the DFT code (4 atoms): 46 s on one H100.", "PBEsol phonons and phonon-limited resistivity, in the DFT code (4 atoms): 283 s on 32 vCPUs (Intel Xeon).", "RPBE phonons and phonon-limited resistivity, in the DFT code (4 atoms): 56 s on one H100.", "r²SCAN with spin–orbit coupling phonons and phonon-limited resistivity, in the DFT code (4 atoms): 92 s on one H100."]}